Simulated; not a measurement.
{"material": "amorphous Sn₆₈In₃₂ oxide", "family": "amorphous oxide semiconductors", "design": {"base": "Sn", "second": "In", "second_percent": 32, "third": null, "third_percent": 0, "fourth": null, "fourth_percent": 0}, "nominal_atomic_percent": {"In": 11.27, "O": 64.79, "Sn": 23.94}, "method": "The learned potential PET-MAD-S 1.6 cooled 6 melts of about 100 atoms (starting temperature 3500 to 3800 K) at 77 to 83 K/ps, with its pressure corrected to DFT's, to 45% of their starting temperature, and then to 300 K in a few ps. r²SCAN+rVV10 then relaxed each glass's atoms and volume at 0 K. Springs kept the hot anions from pairing. So fast a quench leaves more disorder than a real glass has, and the composition may really crystallise or unmix. VASP then calculated the cells in r²SCAN+rVV10 at one k-point, without spin. A cell counts as relaxed if no force is over 0.15 eV/Å. A learned potential proposes how the ions follow a strain or a field, and directions in which it slides are pinned. That can leave one cell's modulus a fifth too high. The moduli are Voigt's averages, an upper bound. Neighbours are counted within 1.32 times the cation's usual distance to its three nearest anions, and their means are over the cations. The mean bond length averages each kind of bond's median. The formation energy is from the elements' crystals and molecules, whose runs had their own cutoff and k-meshes, with no correction. The electrons' responses are plain r²SCAN's. ε∞ is from our DFT code, by perturbation theory on a 3×3×3 mesh, with the cells as VASP had relaxed them. The ions' part of κ is VASP's, with Born charges from a finite field at one k-point. The spectrum is VASP's, of independent electrons on a 3×3×3 mesh, with the empty bands raised by HSE06's shift. Tauc's line is fitted where α is 30,000 to 200,000 per cm, and no gap is given where it ends well below the cells' lowest transitions. The index is at 633 nm, from our DFT code's ε∞, with that spectrum's dispersion.", "check_against_measurements": {"summary": "Against measurements on dense films and bulk glasses of oxides and oxynitrides, this method's mean error, and its root-mean-square error in a change, were: density 1% low and 5% (45 cases); Young's modulus 18% low and 21% (29 cases); index 1% high and 3% (34 cases); dielectric constant κ 3% low and 37% (76 cases); Tauc gap 13% low and 23% (31 cases, and 1 with no value). Over amorphous materials of all sorts, they were 1% high and 2% for 50 bond lengths, and 1% high and 13% for 53 coordination numbers. No formation energy or thermal conductivity was compared. Those cases had ε∞ from VASP's finite field at one k-point, so the index and κ with our DFT code's ε∞ haven't been compared with measurements.", "properties": {"density": {"bar": "met", "least_change_taken_as_resolved": "12%"}, "Young's modulus": {"bar": "missed, with an error in a change of 21% (23% among films), against a bar of 11% and 64% for predicting no change", "least_change_taken_as_resolved": "26%"}, "refractive index": {"bar": "missed, with an error in a change of 4.1% among films, against a bar of 3.5% and 19% for predicting no change", "least_change_taken_as_resolved": "7%"}, "dielectric constant κ": {"bar": "missed, with an error in a change of 37% (45% among films), against a bar of 15% and 90% for predicting no change", "least_change_taken_as_resolved": "57%"}, "mean bond length": {"bar": "missed, with an error in a change of 2.7% among films, against a bar of 2% and 22% for predicting no change", "least_change_taken_as_resolved": "4%"}, "mean coordination number": {"bar": "missed, with an error in a change of 13% (15% among films), against a bar of 10% and 69% for predicting no change", "least_change_taken_as_resolved": "17%"}}}, "density_g_per_cm3": {"mean": 6.711, "standard_error": 0.041, "cells": 6}, "youngs_modulus_gpa": {"mean": 117.612, "standard_error": 4.326, "cells": 6}, "refractive_index": {"mean": 2.151, "standard_error": 0.003, "cells": 4}, "static_dielectric_constant": {"mean": 16.069, "standard_error": 0.409, "cells": 4}, "mean_coordination": {"mean": 5.854, "standard_error": 0.027, "cells": 6}, "mean_bond_length_angstrom": {"mean": 2.1, "standard_error": 0.003, "cells": 6}, "formation_energy_ev_per_atom": {"mean": -1.764, "standard_error": 0.005, "cells": 6}, "reuss_lower_bound_on_youngs_modulus_gpa": 105.751, "neighbours": {"In": {"O": {"number": 5.926, "median_distance_angstrom": 2.173}}, "O": {"In": {"number": 1.033, "median_distance_angstrom": 2.173}, "Sn": {"number": 2.149, "median_distance_angstrom": 2.065}}, "Sn": {"O": {"number": 5.819, "median_distance_angstrom": 2.065}}}, "notes_on_the_results": {"remarks": ["HSE06's highest filled and lowest empty levels at Γ, which may be a defect's, lie 2.32, 2.16, 2.27, 2.35 eV apart in the cells. It puts the six levels on each side of the gap 1.12 eV further apart, on average, than r²SCAN does.", "No Tauc gap is given, since the fitted line ends below the cells' lowest transitions.", "The cells' own indices are 2.153, 2.142, 2.157, 2.152, and those cells' mean density is 6.671 g/cm³."]}, "run_times": ["r²SCAN response to a field in our DFT code, 4 runs (97 to 102 atoms): 28 to 34 s each on one H100."]}